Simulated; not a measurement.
{"formula": "Tl2FeP2O6", "space_group": "C2/m", "property": "electric field gradients and quadrupole couplings", "method": {"name": "r²SCAN+U (U = 2.5 eV on Fe)", "program": "dft", "known_error": "In our tests on 74 crystals, none a known magnet or with a U, 83 quadrupole couplings lay typically 10% from the measured ones, but small ones can be far off, and in four salts with nearly degenerate d orbitals Fe's Mössbauer splittings were mostly 1.6 to 3 times too large."}, "notes": ["The gradients are for atoms at rest. Vzz is the tensor's principal value of largest size. A coupling is the size of eQVzz/h, for the isotope's tabulated quadrupole moment Q (Stone, IAEA, INDC(NDS)-0833, 2021). A site's number counts its element's sites in the structure's order.", "Spin–orbit coupling is left out, which can move the gradients at and beside Tl. In our tests it moved some heavy elements' by next to nothing, and Bi's in Bi₂Se₃ by over half.", "We haven't compared a gradient at Tl with measurement, so the known error doesn't cover it.", "The gradients are those of the magnetic state, whose order, uneven filling of the orbitals or slight distortion can give a site a gradient or an asymmetry that the structure's symmetry forbids. Where it makes a site's atoms differ, the largest is given. An NQR line leaves out the hyperfine field of that order, which would split it.", "The remaining notes are on the crystal's structure and ground state.", "In our tests on oxides, the gap in r²SCAN with a U missed measured ones by 0.5 eV on average, and was about as often too wide as too narrow.", "With spin–orbit coupling a gap in r²SCAN+U is usually too narrow, so it needn't be nearer the real one than the gap without.", "r²SCAN+U can choose the wrong magnetic order, or give one to a crystal that really has none."], "caution": "Some of these results are doubtful; see the notes after them.", "structure": {"cell": {"a": 9.759, "b": 5.788, "c": 6.461, "beta": 122.18}, "sites": [["Tl", "4i", 0.2243, 0, 0.6721], ["Fe", "2a", 0, 0, 0], ["P", "4i", 0.4292, 0, 0.2975], ["O", "4i", 0.2507, 0, 0.2235], ["O", "8j", 0.0246, 0.2791, 0.7819]], "relaxed_in": "r²SCAN+U (U = 2.5 eV on Fe)", "starting_structure": "a calculated one from the Alexandria database"}, "values": {"sites": {"Tl": {"Vzz_1e21_V_per_m2": 7.36, "asymmetry": 0.31}, "Fe": {"Vzz_1e21_V_per_m2": 16.1, "asymmetry": 0.35}, "P": {"Vzz_1e21_V_per_m2": -1.09, "asymmetry": 0.96}, "O1": {"Vzz_1e21_V_per_m2": 9.0, "asymmetry": 0.17, "Vzz_axis": "towards a neighbouring P", "isotope": "17O", "quadrupole_coupling_size_MHz": 5.57, "highest_NQR_line_MHz": 1.66}, "O2": {"Vzz_1e21_V_per_m2": 8.5, "asymmetry": 0.16, "Vzz_axis": "towards a neighbouring P", "isotope": "17O", "quadrupole_coupling_size_MHz": 5.26, "highest_NQR_line_MHz": 1.57}}}, "ground_state": {"method": "r²SCAN+U", "program": "dft", "energy_above_hull_meV_per_atom": 50, "magnetic_order": "antiferromagnetic"}, "notes_on_the_results": {"notes": ["By Löwdin's projections, O1's p orbital along the axis of Vzz holds 1.57 electrons, and the two across it 1.77 each on average; O2's p orbital along the axis of Vzz holds 1.57 electrons, and the two across it 1.76 each on average. These counts move charge from anions to cations, so they compare only between sites with like neighbours, and to about 0.03 electron. In our tests such counts followed large changes of a gradient, but not always those of about 10%.", "Where the asymmetry is near 1, Vzz's sign and axis say little.", "The remaining notes are on the crystal's structure and ground state.", "The electrons with a U may settle in several states, and this is the lowest that a search found in this cell."]}, "run_times": {"this_property": ["r²SCAN+U single point with electric field gradients (22 atoms, 144 k-points, spin-polarised): 25 s on 16 vCPUs (AMD EPYC).", "r²SCAN+U single point (22 atoms, 144 k-points, spin-polarised): 31 s on 16 vCPUs (AMD EPYC).", "Together these used 15 vCPU-minutes."]}}